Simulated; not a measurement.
{"formula": "Sc2CrInC", "space_group": "P4/mmm", "property": "plasma frequency and Fermi velocity", "method": {"name": "r²SCAN", "program": "The DFT code and BoltzTraP2 26.3.1", "known_error": "In our tests on 28 metals, its plasma frequencies missed the measured ones by 13% in the median and were mostly too high, most of all in the magnets Fe and FeSn, at 1.7 and 2.6 times the measured."}, "notes": ["BoltzTraP2 interpolated the bands from 126 irreducible k-points. The sums over the Fermi surface are at 300 K, without spin–orbit coupling. The plasma frequency is Drude's, unscreened. All electrons are taken to have one mean free path λ, which isn't calculated. Correlations that make electrons heavier are left out.", "These are the figures of the magnetic order that is given, and can change much with that order.", "The remaining notes are on the crystal's structure and ground state.", "r²SCAN puts the magnetic metals Cr, Fe and Co too low in energy beside many of their compounds, so one that has been made can seem unstable, most of all where that element is among its competing phases.", "r²SCAN can give a metal moments that are too large, or that the real one lacks, and can choose the wrong order."], "structure": {"cell": {"a": 4.531, "c": 4.129}, "sites": [["Sc", "2e", 0, 0.5, 0.5], ["Cr", "1a", 0, 0, 0], ["In", "1c", 0.5, 0.5, 0], ["C", "1b", 0, 0, 0.5]], "relaxed_in": "r²SCAN", "starting_structure": "a calculated one from the Alexandria database"}, "values": {"plasma_frequency_eV": 3.23, "rms_fermi_velocity_1e5_m_per_s": 4.14, "resistivity_times_mean_free_path_1e-16_ohm_m2": 20.6, "lowest_plasma_frequency_eV": 2.94, "highest_plasma_frequency_eV": 3.36, "resistivity_times_mean_free_path_along_best_axis_1e-16_ohm_m2": 19.7, "resistivity_times_mean_free_path_along_worst_axis_1e-16_ohm_m2": 22.6}, "ground_state": {"method": "r²SCAN", "program": "dft", "energy_above_hull_meV_per_atom": 28, "magnetic_order": "antiferromagnetic"}, "notes_on_the_results": {"notes": ["The plasma frequency is 3.36 eV in the ab plane and 2.94 along c, with a root mean square of 3.23. On their own k-mesh, these sums have 0.39 states per eV and atom at the Fermi level.", "The resistivity times λ is 19.7 × 10⁻¹⁶ Ω m² in the ab plane and 22.6 along c, with a harmonic mean of 20.6."]}, "run_times": {"this_property": ["r²SCAN single point with band energies, 3 runs (10 atoms, 512 k-points, spin-polarised): from 15 s (bands at 54 k-points) to 22 s (bands at 320 k-points) on 16 vCPUs, summing to 54 s.", "BoltzTraP2, band interpolation and Boltzmann transport, 2 runs (10 atoms, 8 bands): 5 s (54 irreducible k-points) and 6 s (126 irreducible k-points) on 4 vCPUs (Intel Xeon).", "Together these used 15 vCPU-minutes."]}}